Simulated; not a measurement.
{"capacitor": "A film of polar (Pca2₁) ZrO₂ (001), 8 cation planes thick, at the polar bulk's lattice, between VO₂-ended SrVO₃(001) electrodes", "model": "It's a periodic stack at 0 K, which starts as one domain with abrupt, coherent interfaces, though the search may move their outermost anions. One slab of the electrode joins the film's top to the next image's bottom, which shorts the capacitor. The cell's area is 26.7 Å², each plane has 2 of the film's cations, and the electrodes are strained onto it. Unless a change is named, the film starts stoichiometric, with each face ending in half of a plane of O, one for each outermost cation. Polarisation is counted from the cubic fluorite's, with every O kept between its two planes of cations.", "method": "Plane-wave PAW DFT in VASP 6.6.1 at 520 eV, with 6 irreducible k-points, Gaussian smearing of 0.15 eV and no spin. For each face the learned potential PET-MAD proposed structures, from a basin-hopping search of the registry and the outermost atoms' places, at one orientation of the electrode. Where it found several low ones, they were ranked by three DFT steps each, in a film of 6 cation planes whose middle was held as in the bulk. The whole stack's atoms and its third cell vector were then relaxed in r²SCAN+rVV10, with PET-MAD proposing the steps. Every other method is a single point on that structure. A barrier is the distance from the Fermi level to the film's band edge, extrapolated to its outermost cations along the straight line of the electrostatic potential at its middle's atoms, whose slope is the field. In a polar (001) fluorite that line is fitted with a tail from each face, which falls to 31% a plane, so its field is the one that the middle would have without the faces' distortions. r²SCAN+rVV10's edges are those of a crystal that repeats the film's middle, on a Γ-centred mesh and without spin–orbit coupling. Each other method's edges are those, moved by its difference from r²SCAN+rVV10 in the bulk. r²SCAN+rVV10, PBEsol, LDA and RPBE, whose gaps are too small, are each self-consistent in the whole stack. The values with HSE06's edges keep r²SCAN+rVV10's potential and Fermi level in the stack. The polarisation is the Berry phase of the crystal that repeats the middle, and the displacement field adds the electrons' response to the film's field, by PBEsol's optical permittivity. A layer's offset is null where it lacks a fifth or more of the bulk's anions. A contact is a pair within 1.2 times the sum of its covalent radii, and isn't a bond where anions lie between two metals.", "known_errors": "These ideal interfaces miss our marks against measured ones, which are rough, oxidised and full of defects. Our 52 barriers with HSE06's edges are a mean of 0.6 eV (28%) off, counting three that we couldn't calculate as wholly wrong, and their changes between electrodes 0.47 eV (94%), with 71% of signs right. In GaN the Fermi level always came out too near the valence band, by up to 1.2 eV. In our own tests, HSE06 in the whole stack differed from its edges alone by a mean of 0.15 eV, and by up to 0.7 (25%). An electrode twice as thick moved two stacks' barriers by up to 0.07 eV (3%), and Quantum ESPRESSO matched VASP's PBEsol barriers to a mean of 0.01 eV (under 1%). The barriers' changes on switching also miss our mark. Eight are a mean of 0.7 eV (130%) from measured ones, which is worse than guessing no change. SrRuO₃'s screening length on BaTiO₃ is 2.1 and 3.4 times two measured ones. An electrode twice as thick moved two stacks' changes by 0.05 eV (14 and 10%). Faces of nearly the same energy can have very different barriers, and the search can miss a lower one. Between HfO₂, Hf₀.₅Zr₀.₅O₂ and ZrO₂ on one electrode, beyond the usual shift between those films, 30% of the barriers differed by over 0.25 eV (14% of their mean), and the worst by 2.5 eV, which can reverse the change on switching. So such a difference may come from the face that was found, and not from the film or electrode.", "numerical_checks": "The relaxation took 6 DFT points, and left a largest force of 0.043 eV/Å. With the faces' tails fitted, r²SCAN+rVV10's voltage across the film, as the top's barrier less the bottom's, is 1.38 V, where a plain line gives 1.08. A single point with spin ended with moments of up to 1.30 µB, on V, and an energy 1.578 eV a cell lower. A finer k-mesh moves PBEsol's barriers by up to 0.012 eV (0.3% of its gap), and the voltage across the film from 1.365 to 1.378 V (by 1%). Spin moves r²SCAN+rVV10's barriers by up to 0.802 eV (18.3% of its gap), and the voltage across the film from 1.376 to 1.122 V (by 18%).", "doubts": ["The electrode is strained by up to 6.3%."], "the_film's_bulk": {"lattice": "stress-free", "atoms_in_its_cell": 12, "that_cell's_r²SCAN+rVV10_edges_A": [5.269, 5.059, 5.081], "angles_deg": [90.0, 90.0, 90.0], "gaps_eV": {"r²SCAN+rVV10": 4.39, "PBEsol": 3.83, "LDA": 3.79, "RPBE": 3.93, "TASK": 5.1, "HSE06": 5.53}, "the_polar_phase's_r²SCAN+rVV10_polarisation_across_the_film_uC_per_cm2": 54.3, "its_PBEsol_optical_permittivity": 5.43}, "the_electrodes": {"crystal": "cubic perovskite SrVO₃", "face": "VO₂-ended SrVO₃(001)", "r²SCAN+rVV10_bulk_a_b_c_A": [3.82, 3.82, 3.82], "principal_strains_to_fit_the_film_percent": [-2.5, -6.3], "atomic_planes": 7, "atoms_in_its_first_plane": {"O": 4, "V": 2}}, "on_switching": {"about": "The downward state is the upward one inverted. Each polarity has its own lowest interfaces, so these include any change in their bonding or registry, which a real electrode may not follow. The effective screening length is ε₀ times the barrier's change over the displacement field's, and is negative where that bonding outweighs the imperfect screening.", "either_electrode": {"electron_barrier_with_the_polarisation_pointing_away_less_towards_it_eV": {"r²SCAN+rVV10": -1.38, "PBEsol": -1.36, "LDA": -1.37, "RPBE": -1.34, "the_methods_agree_in_sign": "yes", "PBEsol_on_a_finer_k-mesh": -1.38, "r²SCAN+rVV10_with_spin": -1.12}, "r²SCAN+rVV10_effective_screening_length_A": -0.084}}, "polarised_upwards": {"outcome": "It stays polar, with 126% of the bulk's polarisation across its middle.", "between_the_outermost_cation_planes_A": 17.55, "barriers_at_the_bottom_and_top_eV": {"HSE06's edges on r²SCAN+rVV10's line-up": {"for_electrons": [1.65, 3.02], "for_holes": [3.92, 2.54]}, "r²SCAN+rVV10": {"for_electrons": [1.24, 2.62], "for_holes": [3.19, 1.81]}, "PBEsol": {"for_electrons": [0.94, 2.31], "for_holes": [2.92, 1.56]}, "LDA": {"for_electrons": [0.94, 2.31], "for_holes": [2.89, 1.52]}, "RPBE": {"for_electrons": [1.03, 2.37], "for_holes": [2.93, 1.59]}, "PBEsol_on_a_finer_k-mesh": {"for_electrons": [0.94, 2.32], "for_holes": [2.92, 1.54]}, "r²SCAN+rVV10_with_spin": {"for_electrons": [2.04, 3.16], "for_holes": [2.39, 1.26]}}, "upward_field_in_the_film_MV_per_cm": {"r²SCAN+rVV10": 7.8, "PBEsol": 7.8, "LDA": 7.8, "RPBE": 7.6}, "r²SCAN+rVV10_in_the_middle": {"upward_polarisation_of_its_structure_at_no_field_uC_per_cm2": 68.4, "upward_displacement_field_uC_per_cm2": 72.2, "strain_across_the_film_percent": -0.6}, "r²SCAN+rVV10_cation_planes_from_the_bottom": {"height_A": [0.0, 2.54, 5.07, 7.6, 10.13, 12.65, 15.15, 17.55], "cations'_offset_above_their_layer's_anions_A": [null, 0.36, 0.36, 0.36, 0.36, 0.37, 0.39, null], "that_offset_in_the_bulk_A": [0.29, 0.29, 0.29, 0.29, 0.29, 0.29, 0.29, 0.29], "states_at_the_Fermi_level_per_eV_and_cation": [0.042, 0.0016, 0.00015, 1.7e-05, 2.3e-05, 0.00028, 0.0054, 0.057], "cations'_mean_Bader_charge_e": [2.66, 2.68, 2.68, 2.68, 2.68, 2.68, 2.69, 2.66]}, "r²SCAN+rVV10_interfaces": {"bottom": {"outermost_non-metals'_heights_beyond_those_cations_A": {"O": [1.35, 1.36]}, "contacts_from_the_film_to_the_electrode": [{"pair": "O–V", "per_nm2": 15.0, "shortest_and_mean_A": [2.0, 2.04]}, {"pair": "Zr–O", "per_nm2": 7.5, "shortest_and_mean_A": [2.2, 2.2]}, {"pair": "Zr–V", "per_nm2": 30.0, "shortest_and_mean_A": [3.17, 3.38]}], "outermost_non-metals'_mean_Bader_charges_e": {"O": -1.29}, "search": "PET-MAD relaxed 192 structures, and DFT tried 3. In J/m² over the chosen one they had 0.00, 0.19, 0.27 in r²SCAN+rVV10, roughly, and 0.00, 0.15, 0.26 on PET-MAD."}, "top": {"outermost_cations_to_the_electrode's_first_plane_A": 1.87, "that_plane's_buckling_A": 0.57, "outermost_non-metals'_heights_beyond_those_cations_A": {"O": [0.06, 0.06]}, "contacts_from_the_film_to_the_electrode": [{"pair": "O–V", "per_nm2": 7.5, "shortest_and_mean_A": [2.03, 2.03]}, {"pair": "Zr–O", "per_nm2": 22.5, "shortest_and_mean_A": [2.27, 2.37]}, {"pair": "Zr–V", "per_nm2": 30.0, "shortest_and_mean_A": [2.99, 3.29]}, {"pair": "Zr–Sr", "per_nm2": 7.5, "shortest_and_mean_A": [4.13, 4.13]}], "Bader_charge_of_the_electrode's_nearer_half_e_per_nm2": -3.14, "outermost_non-metals'_mean_Bader_charges_e": {"O": -1.29}, "search": "PET-MAD relaxed 192 structures, and DFT tried 3. In J/m² over the chosen one they had 0.00, 0.36, 0.36 in r²SCAN+rVV10, roughly, and 0.00, 0.22, 0.22 on PET-MAD."}}, "r²SCAN+rVV10_structure": {"formula": "O54Zr16V8Sr6", "cell_A": [[0.0, 5.059, 0.0], [-5.269, 0.0, 0.0], [0.982, 1.254, 35.385]]}}, "notes_on_the_results": {"doubts": ["In this stack, the bottom electrode's plane 1, counted from the film, rearranged, with atoms 1.2 Å (rms) from its crystal's sites.", "In this stack, the top electrode's plane 1, counted from the film, rearranged, with atoms 0.5 Å (rms) from its crystal's sites.", "In this stack, spin moves r²SCAN+rVV10's barriers by up to 0.802 eV (18.3% of its gap), and the voltage across the film from 1.376 to 1.122 V (by 18%)."]}, "run_times": ["r²SCAN+rVV10 relaxation of the film's bulk crystal in VASP (12 atoms): 608 s on 32 vCPUs (AMD EPYC).", "r²SCAN+rVV10, PBEsol, LDA, RPBE, TASK band edges of the film's bulk crystal in VASP (12 atoms): 92 s on 32 vCPUs (AMD EPYC).", "HSE06 band edges of the film's bulk crystal in VASP (12 atoms): 2,387 s on 32 vCPUs (AMD EPYC).", "r²SCAN+rVV10 Berry phases and PBEsol optical permittivity of the film's bulk crystal in VASP (12 atoms): 736 s on 32 vCPUs (AMD EPYC).", "r²SCAN+rVV10 relaxation of an electrode's bulk crystal in VASP (5 atoms): 609 s on 16 vCPUs (AMD EPYC).", "search for an interface's structure with the learned potential PET-MAD, 2 runs (60 atoms): 340 to 484 s each on 32 vCPUs (AMD EPYC, Intel Xeon).", "first relaxation of a capacitor with the learned potential PET-MAD, 6 runs (72 to 84 atoms): 11 to 20 s each on 8 vCPUs (AMD EPYC, Intel Xeon).", "r²SCAN+rVV10 relaxation of a capacitor in VASP, with steps from PET-MAD, 6 runs (72 to 84 atoms): 1,290 to 2,986 s each on 32 vCPUs (AMD EPYC, Intel Xeon).", "r²SCAN+rVV10 single point of a capacitor in VASP, with Bader charges by critic2 (84 atoms): 877 s on 32 vCPUs (Intel Xeon).", "PBEsol, LDA, RPBE single points of a capacitor in VASP (84 atoms): 947 s on 32 vCPUs (AMD EPYC).", "PBEsol single point of a capacitor in VASP (84 atoms): 638 s on 32 vCPUs (AMD EPYC).", "r²SCAN+rVV10 single point of a capacitor with spin in VASP (84 atoms): 1,731 s on 32 vCPUs (AMD EPYC).", "single points of a capacitor in VASP, with no result: 1,332 s on 32 vCPUs (AMD EPYC).", "r²SCAN+rVV10 band edges and Berry phase of a crystal that repeats the film's middle in VASP (12 atoms): 79 s on 32 vCPUs (Intel Xeon)."]}